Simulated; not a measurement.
{"formula": "SrSbTe2F", "space_group": "P4/nmm", "property": "electric field gradients and quadrupole couplings", "method": {"name": "r²SCAN+rVV10", "program": "dft", "known_error": "These runs use's own PAW data, which differ from the ground state's."}, "notes": ["The gradients are for atoms at rest. Vzz is the tensor's principal value of largest size. A coupling is the size of eQVzz/h, for the isotope's tabulated quadrupole moment Q (Stone, IAEA, INDC(NDS)-0833, 2021). A site's number counts its element's sites in the structure's order.", "Spin–orbit coupling is left out, which can move the gradients at and beside Sb and Te. In our tests it moved some heavy elements' by next to nothing, and Bi's in Bi₂Se₃ by over half.", "The remaining notes are on the crystal's structure and ground state.", "Without spin–orbit coupling, a narrow gap in r²SCAN+rVV10 of a compound of Sb, Te, Hg or Tl can be too wide as well as too narrow."], "values": {"sites": {"Sr": {"Vzz_1e21_V_per_m2": 3.74, "asymmetry": 0.0, "isotope": "87Sr", "quadrupole_coupling_size_MHz": 27.6, "highest_NQR_line_MHz": 4.6}, "Sb": {"Vzz_1e21_V_per_m2": -6.54, "asymmetry": 0.0, "Vzz_axis": "along c (towards a neighbouring Te)", "isotope": "121Sb", "quadrupole_coupling_size_MHz": 85.8, "highest_NQR_line_MHz": 25.8}, "Te1": {"Vzz_1e21_V_per_m2": -50.2, "asymmetry": 0.0}, "Te2": {"Vzz_1e21_V_per_m2": 51.0, "asymmetry": 0.0}, "F": {"Vzz_1e21_V_per_m2": -0.44, "asymmetry": 0.0}}}, "structure": {"origin_choice": 2, "cell": {"a": 4.281, "c": 15.387}, "sites": [["Sr", "2c", 0.25, 0.25, 0.0866], ["Sb", "2c", 0.25, 0.25, 0.6347], ["Te", "2c", 0.25, 0.25, 0.3967], ["Te", "2c", 0.25, 0.25, 0.8137], ["F", "2a", 0.75, 0.25, 0]], "relaxed_in": "r²SCAN+rVV10", "starting_structure": "a calculated one from the Alexandria database"}, "ground_state": {"method": "r²SCAN+rVV10", "program": "dft", "energy_above_hull_meV_per_atom": null, "magnetic_order": "none"}, "notes_on_the_results": {"notes": ["By Löwdin's projections in the DFT code, Sb's p orbital along the axis of Vzz holds 0.92 electrons, and the two across it 0.93 each on average. These counts move charge from anions to cations, so they compare only between sites with like neighbours, and to about 0.03 electron. In our tests an imbalance of under 0.2 electron followed the gradient poorly.", "The remaining notes are on the crystal's structure and ground state.", "We don't give the energy above the hull, the ground state's band gap and the band gap with spin–orbit coupling, which are in doubt."]}, "run_times": {"this_property": ["r²SCAN+rVV10 single point with electric field gradients (10 atoms, 1,452 k-points): 64 s on 4 vCPUs (Intel Xeon).", "r²SCAN+rVV10 single point with electric field gradients on a coarser k-mesh as a check (10 atoms, 726 k-points): 33 s on 4 vCPUs (Intel Xeon).", "r²SCAN+rVV10 single point (10 atoms, 144 k-points): 24 s on 4 vCPUs (AMD EPYC).", "Together these used 8.1 vCPU-minutes."]}}